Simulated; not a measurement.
{"formula": "TlPF6", "space_group": "R-3", "property": "electric field gradients and quadrupole couplings", "method": {"name": "r²SCAN", "program": "dft", "known_error": "In our tests on 74 crystals, 83 quadrupole couplings of various elements lay typically 10% from the measured ones, and within 25% four times in five, though small ones can be far off."}, "notes": ["The gradients are for atoms at rest. Vzz is the tensor's principal value of largest size.", "Spin–orbit coupling is left out, which can move the gradients at and beside Tl. In our tests it moved some heavy elements' by next to nothing, and Bi's in Bi₂Se₃ by over half.", "We haven't compared a gradient at Tl with measurement, so the known error doesn't cover it.", "The remaining notes are on the crystal's structure and ground state.", "Without spin–orbit coupling, the gap in r²SCAN of a halide of Tl or Pb is typically about 10% too narrow.", "With spin–orbit coupling a gap in r²SCAN is usually too narrow, so it needn't be nearer the real one than the gap without."], "structure": {"cell": {"a": 7.329, "c": 7.423}, "sites": [["Tl", "3a", 0, 0, 0], ["P", "3b", 0, 0, 0.5], ["F", "18f", 0.0564, 0.2014, 0.6265]], "relaxed_in": "r²SCAN", "starting_structure": "a calculated one from the Alexandria database"}, "values": {"sites": {"Tl": {"Vzz_1e21_V_per_m2": -0.42, "asymmetry": 0.0}, "P": {"Vzz_1e21_V_per_m2": -0.068, "asymmetry": 0.0}, "F": {"Vzz_1e21_V_per_m2": 19.3, "asymmetry": 0.08, "Vzz_axis": "towards a neighbouring P"}}}, "ground_state": {"method": "r²SCAN", "program": "dft", "energy_above_hull_meV_per_atom": 0, "magnetic_order": "none"}, "notes_on_the_results": {"notes": ["Among the atoms of F, Vzz lies along 3 different directions.", "By Löwdin's projections, F's p orbital along the axis of Vzz holds 1.69 electrons, and the two across it 1.94 each on average. These counts move charge from anions to cations, so they compare only between sites with like neighbours, and to about 0.03 electron. In our tests such counts followed large changes of a gradient, but not always those of about 10%."]}, "run_times": {"this_property": ["r²SCAN single point with electric field gradients (8 atoms, 320 k-points): 7 s on 4 vCPUs (Intel Xeon).", "r²SCAN single point (8 atoms, 320 k-points): 8 s on 4 vCPUs (Intel Xeon).", "Together these used 60 vCPU-seconds."]}}